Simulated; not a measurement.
{"formula": "Sr12As5N2", "space_group": "C2/m", "property": "magnetic moments under pressure", "method": {"name": "r²SCAN+rVV10, from cells of slightly less and more volume with the shape and atoms relaxed, at 0 K", "program": "dft", "known_error": "In our tests of r²SCAN on three strongly magnetic metals, the net moment's fall with pressure was within 12% of the measured one in two of them, but three times too small in YFe₂, and in 29 crystals whose d ln m/d ln V was 1 or more, another meta-GGA found no magnetic order in half, and typically differed by a factor of two in the rest."}, "caution": "The crystal's structure or ground state is in some doubt; see the notes after the results.", "values": {"log_moment_slope_with_log_volume": -0.38, "hydrostatic_bulk_modulus_GPa": 36.6}, "structure": {"cell": {"a": 17.02, "b": 7.844, "c": 9.711, "beta": 106.56}, "sites": [["Sr", "4i", 0.0036, 0, 0.3234], ["Sr", "4i", 0.4988, 0, 0.3148], ["Sr", "8j", 0.1498, 0.251, 0.0721], ["Sr", "8j", 0.1618, 0.2568, 0.5832], ["As", "2a", 0, 0, 0], ["As", "4i", 0.3068, 0, 0.1511], ["As", "4i", 0.314, 0, 0.6603], ["N", "4h", 0, 0.2471, 0.5]], "relaxed_in": "r²SCAN+rVV10", "starting_structure": "a calculated one from the Alexandria database"}, "ground_state": {"method": "r²SCAN+rVV10", "program": "dft", "energy_above_hull_meV_per_atom": 74, "magnetic_order": "ferromagnetic", "kind_of_order_is_decided_in_this_method": false}, "notes_on_the_results": {"notes": ["With 2% less and more volume (steps of 0.02 in ln V), and the shape and atoms relaxed, in the same magnetic order, the pressure changes by +0.76 and −0.70 GPa, which is a bulk modulus of 36.6 GPa. Each 1% of volume changes a by 0.33%, b by 0.33% and c by 0.34%, and the angles too.", "The integral of the spin density's size, which is 0.15 μB per atom, changes by +0.61% when squeezed and by −0.91% when stretched, so d ln m/d ln V is −0.38. The net moment changes by +0.018 and −0.027 μB per formula unit.", "The remaining notes are on the crystal's structure and ground state.", "The magnetic order is undecided, since a rougher run with opposed spins, which are slight within the atomic spheres, ended near or below parallel spins and wasn't followed up. DFT often gives a metal weak moments that the real one lacks, so this one's may not be real."]}, "run_times": {"this_property": ["r²SCAN+rVV10 relaxation in a fixed cell, 7 runs (19 atoms, 162 k-points, spin-polarised): from 77 s (1 step) to 5.0 min (4 steps) on 16 vCPUs (Intel Xeon), summing to 23 min."]}}